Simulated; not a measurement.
{"material": "amorphous SiO₂/largely crystalline HfO₂ with an oxide layer of 50% Ca and 50% Sr", "family": "dipole layers between amorphous silica and largely crystalline hafnia", "design": {"dopant": "Sr", "codopant": "Ca", "share": 50}, "added_cations_1e14_per_cm2": {"Ca": 3.63, "Sr": 3.63}, "method": "Learned potentials made this structure. NEP89 quenched the two films, and PET-MAD relaxed them, and then, with every mass set to 25 u, melted the middle of the stack at 5000 K, held it at 3200 K for 4.5 ps, cooled it to 1400 K in 9 ps and then to 100 K, and relaxed it. r²SCAN at 500 eV (PAW, Γ point, dipole correction) then relaxed it for up to 12 steps, towards 0.12 eV/Å. Atoms tagged 0 stayed where the potentials put them, and those tagged 2 moved as one body. The undoped stacks' and crystalline oxides' values were calculated beforehand in the DFT code, with the same PAW files. A threshold shift is the vacuum step of a blank, which is the same stack with a layer of HfO₂, less this stack's.", "check_against_measurements": "This method missed its check: for six elements, differences between mean shifts were 0.32 V off, where 0.25 was allowed and predicting no change gives 0.44. That supports a large change's direction, and not its size. The other quantities are unchecked. No measured shift was compared for Ca. Measured with Sr alone, in other stacks: the most negative of five caps of unknown dose (Kirsch et al., Applied Physics Letters, 2008), whose shifts were 0.25 to 0.6 V in size (Sivasubramani et al., VLSI Symposium 2007).", "limits": "There is no silicon channel, gate metal or fixed charge, and the layer was put at the interface by hand. The potentials have no explicit long-range electrostatics. PET-MAD's energies favour large dipoles more than r²SCAN's do, so it probably exaggerates differences between layers. The slab's free faces can set its gap. The melt's height is fixed by an assumed volume for each oxide, which the added thickness mostly repeats.", "note": "This is one small glass. Its step scatters from glass to glass by 0.6 to 1.2 V, depending on the layer, so only the mean of many is a prediction. A state's shares are as the DFT code divides it among the atoms, and another division would give other shares.", "zero_of_the_shifts": "The blank only adds HfO₂ to HfO₂, which should shift nothing, yet its vacuum step lies 0.26 ± 0.05 V from that of the stack with no layer, for an unknown cause. So the zero of these shifts is unsure by about that much, and those from the blank were mostly more negative than the measured ones.", "threshold_shift_of_all_cells_V": {"mean": -1.178, "standard_error": 0.075, "cells": 127, "mean_from_the_stack_with_no_layer": -0.917}, "r2SCAN": {"vacuum_step_hafnia_less_silica_eV": -1.034, "slab_gap_eV": 4.357, "highest_filled_state_shares": {"O": 0.95, "Si": 0.0, "Hf": 0.05, "Sr": 0.0, "Ca": 0.0}, "lowest_empty_state_shares": {"O": 0.55, "Si": 0.03, "Hf": 0.33, "Sr": 0.04, "Ca": 0.04}, "threshold_shift_V": -0.584, "largest_force_left_eV_per_angstrom": 0.057, "dopants": {"Ca": {"effective_coordination_number": 4.65, "oxygen_bond_angstrom": 2.339, "share_of_its_oxygens_on_Si": 0.81, "share_of_its_oxygens_on_Hf": 0.25}, "Sr": {"effective_coordination_number": 6.42, "oxygen_bond_angstrom": 2.588, "share_of_its_oxygens_on_Si": 0.3, "share_of_its_oxygens_on_Hf": 0.8}}, "Si_O_Si_bridges": 43, "oxygens_on_one_Si": 11, "O_O_bonds": 0}, "structure_from_the_learned_potentials": {"cell_angstrom": [10.5, 10.5, 29.0], "elements": "O O O O Si O Si O O O O O Si O O Si Si Si O Si Si O O O Si O Si O O Si O O O Si O O O O O Si Si O O Si O O O O O Si Si O O O O O O Si Si O Si O O O Si Si O O Si O O Si O O Hf Hf O O O O O O O O O Hf Hf O Hf O Hf Hf Hf Hf O O Hf O Hf O O O O O O O O Hf Hf O Hf Hf Hf O O O Hf O O O O O O Hf O Hf O O O O O O Hf Hf O O O Hf O O O O Hf Hf Sr O O Sr Ca Sr Ca O Ca O O O Ca O Sr O", "tags": "1011000011011110101110010000111011011111000100010111010000001110010100101121121211222112121112222122121112122222112222212112111112122121111222121111111111111111", "positions_angstrom": [[5.504, 5.438, 9.75], [8.443, 6.073, 7.875], [4.126, 1.474, 16.214], [5.425, 7.989, 14.214], [9.724, 2.888, 8.356], [2.887, 0.908, 8.061], [4.263, 3.494, 7.028], [10.034, 6.24, 5.865], [0.839, 9.482, 10.06], [5.318, 9.497, 12.124], [4.219, 4.968, 6.362], [10.342, 6.569, 10.178], [3.58, 1.708, 9.295], [9.833, 4.41, 11.673], [3.316, 9.64, 10.633], [7.697, 0.242, 5.886], [3.309, 1.116, 14.884], [8.454, 5.959, 6.242], [5.022, 8.067, 9.949], [2.842, 6.411, 12.371], [6.698, 5.185, 10.823], [3.634, 6.554, 8.223], [2.22, 6.694, 6.059], [2.325, 1.567, 10.419], [1.938, 1.7, 6.974], [7.77, 4.581, 5.652], [6.352, 8.117, 6.146], [4.83, 7.526, 6.001], [8.015, 5.966, 10.299], [5.019, 9.714, 10.427], [8.955, 2.321, 12.592], [3.028, 2.708, 6.272], [8.917, 8.78, 9.057], [9.241, 5.778, 9.232], [8.655, 2.882, 7.169], [7.272, 3.629, 10.943], [0.292, 7.594, 14.896], [7.825, 6.868, 17.804], [6.27, 5.702, 12.27], [8.818, 3.106, 11.19], [7.491, 9.409, 8.529], [9.236, 10.458, 5.442], [0.541, 7.594, 7.96], [1.948, 10.438, 10.827], [6.641, 9.567, 5.414], [3.904, 3.24, 8.621], [10.012, 4.357, 8.991], [6.678, 9.794, 9.892], [6.643, 8.289, 7.728], [4.368, 6.637, 9.669], [9.397, 6.944, 14.412], [3.084, 7.968, 12.952], [7.672, 0.173, 7.52], [1.212, 6.173, 12.41], [0.144, 10.117, 7.727], [0.609, 8.67, 5.559], [5.844, 3.1, 6.858], [0.024, 8.908, 8.808], [0.727, 7.261, 6.359], [7.322, 1.73, 5.334], [10.276, 6.01, 11.709], [3.528, 2.19, 13.702], [3.281, 6.291, 10.831], [1.306, 0.767, 5.802], [0.179, 10.134, 6.097], [4.424, 8.894, 13.394], [0.671, 2.4, 7.775], [8.116, 7.818, 14.785], [3.73, 6.478, 6.626], [7.495, 7.1, 5.6], [4.846, 0.888, 9.876], [7.357, 3.101, 6.24], [5.008, 8.872, 20.049], [4.722, 3.569, 18.205], [7.467, 7.129, 23.238], [0.997, 3.45, 19.421], [0.042, 0.433, 17.657], [8.615, 1.879, 23.666], [3.814, 5.509, 16.341], [8.941, 3.63, 21.853], [7.668, 5.36, 19.909], [0.219, 8.85, 19.812], [3.364, 5.375, 23.664], [0.967, 3.626, 21.66], [0.928, 8.878, 23.619], [0.938, 0.281, 19.482], [8.854, 3.422, 14.35], [8.616, 8.877, 23.666], [6.37, 3.681, 19.471], [6.215, 3.631, 21.653], [4.138, 8.941, 18.342], [3.685, 1.761, 18.322], [1.035, 6.92, 19.462], [7.467, 3.629, 23.24], [3.37, 8.882, 23.662], [6.174, 8.88, 23.607], [4.806, 8.881, 22.133], [8.913, 2.005, 15.72], [10.058, 8.88, 22.144], [3.37, 1.88, 23.662], [10.468, 6.678, 17.836], [3.686, 3.629, 21.845], [7.566, 9.033, 19.361], [3.367, 5.304, 13.377], [0.467, 3.288, 14.722], [3.691, 7.13, 21.853], [2.213, 5.106, 19.25], [4.806, 1.881, 22.132], [7.47, 0.128, 23.239], [0.926, 1.881, 23.621], [10.058, 1.88, 22.145], [2.22, 3.628, 23.243], [6.546, 0.257, 19.621], [5.354, 0.108, 17.991], [8.939, 7.132, 21.848], [6.17, 5.38, 23.61], [2.22, 7.129, 23.244], [6.217, 7.128, 21.651], [0.969, 7.132, 21.659], [5.141, 5.498, 19.94], [3.69, 0.132, 21.846], [1.994, 2.738, 17.544], [2.693, 10.325, 18.435], [2.224, 0.129, 23.244], [2.304, 1.9, 19.837], [6.664, 7.156, 19.485], [9.258, 5.39, 14.895], [10.263, 1.864, 20.047], [5.023, 1.806, 20.028], [0.922, 5.384, 23.611], [10.191, 3.657, 17.78], [8.612, 5.382, 23.662], [4.804, 5.379, 22.135], [3.892, 5.583, 18.247], [6.174, 1.882, 23.606], [2.74, 7.477, 18.523], [10.285, 5.268, 20.004], [8.936, 5.245, 18.308], [1.687, 0.898, 15.178], [8.943, 0.129, 21.853], [0.968, 0.128, 21.664], [6.218, 0.128, 21.653], [0.361, 2.068, 16.462], [10.054, 5.382, 22.138], [1.635, 5.392, 15.367], [9.273, 2.25, 9.849], [6.888, 3.69, 14.614], [9.236, 8.757, 17.399], [7.067, 7.846, 12.632], [6.317, 6.242, 15.797], [1.401, 2.304, 12.868], [7.284, 4.207, 17.672], [5.07, 3.884, 13.307], [1.333, 0.136, 12.297], [5.274, 7.259, 17.925], [9.308, 6.884, 12.7], [1.403, 9.337, 14.043], [3.694, 10.063, 14.303], [6.611, 2.17, 16.536], [7.41, 1.914, 19.071]]}, "structure_after_r2SCAN": {"cell_angstrom": [10.5, 10.5, 29.0], "elements": "O O O O Si O Si O O O O O Si O O Si Si Si O Si Si O O O Si O Si O O Si O O O Si O O O O O Si Si O O Si O O O O O Si Si O O O O O O Si Si O Si O O O Si Si O O Si O O Si O O Hf Hf O O O O O O O O O Hf Hf O Hf O Hf Hf Hf Hf O O Hf O Hf O O O O O O O O Hf Hf O Hf Hf Hf O O O Hf O O O O O O Hf O Hf O O O O O O Hf Hf O O O Hf O O O O Hf Hf Sr O O Sr Ca Sr Ca O Ca O O O Ca O Sr O", "tags": "1011000011011110101110010000111011011111000100010111010000001110010100101121121211222112121112222122121112122222112222212112111112122121111222121111111111111111", "positions_angstrom": [[5.58, 5.422, 9.701], [8.443, 6.073, 7.875], [4.54, 1.151, 15.974], [5.685, 7.771, 14.155], [9.724, 2.888, 8.356], [2.887, 0.908, 8.061], [4.263, 3.494, 7.028], [10.034, 6.24, 5.865], [0.895, 9.474, 10.035], [5.449, 9.296, 12.08], [4.219, 4.968, 6.362], [10.349, 6.548, 10.134], [3.625, 1.689, 9.272], [9.864, 4.348, 11.661], [3.356, 9.636, 10.775], [7.697, 0.242, 5.886], [3.646, 0.86, 14.684], [8.454, 5.959, 6.242], [4.976, 8.05, 9.883], [2.889, 6.165, 12.288], [6.715, 5.11, 10.829], [3.634, 6.554, 8.223], [2.22, 6.694, 6.059], [2.4, 1.569, 10.411], [1.938, 1.7, 6.974], [7.77, 4.581, 5.652], [6.352, 8.117, 6.146], [4.83, 7.526, 6.001], [8.02, 5.974, 10.337], [5.048, 9.652, 10.431], [9.005, 2.189, 12.475], [3.028, 2.708, 6.272], [8.922, 8.778, 9.054], [9.216, 5.768, 9.234], [8.655, 2.882, 7.169], [7.352, 3.59, 10.818], [0.546, 7.479, 14.798], [8.338, 6.481, 17.555], [6.293, 5.59, 12.291], [8.862, 3.033, 11.128], [7.491, 9.409, 8.529], [9.236, 10.458, 5.442], [0.541, 7.594, 7.96], [1.979, 10.444, 10.827], [6.641, 9.567, 5.414], [3.904, 3.24, 8.621], [10.012, 4.357, 8.991], [6.7, 9.742, 9.901], [6.643, 8.289, 7.728], [4.413, 6.585, 9.635], [9.643, 6.851, 14.317], [3.302, 7.636, 12.96], [7.672, 0.173, 7.52], [1.26, 6.171, 12.295], [0.144, 10.117, 7.727], [0.609, 8.67, 5.559], [5.844, 3.1, 6.858], [0.024, 8.908, 8.808], [0.727, 7.261, 6.359], [7.322, 1.73, 5.334], [10.332, 5.938, 11.638], [3.923, 1.947, 13.538], [3.341, 6.133, 10.76], [1.306, 0.767, 5.802], [0.179, 10.134, 6.097], [4.623, 8.602, 13.335], [0.671, 2.4, 7.775], [8.407, 7.75, 14.774], [3.73, 6.478, 6.626], [7.495, 7.1, 5.6], [4.862, 0.8, 9.805], [7.357, 3.101, 6.24], [5.464, 8.422, 19.688], [5.229, 3.13, 17.891], [7.983, 6.686, 22.904], [1.498, 3.04, 19.132], [0.495, 0.052, 17.35], [9.131, 1.437, 23.332], [4.338, 4.964, 15.915], [9.457, 3.188, 21.519], [8.158, 4.937, 19.648], [0.741, 8.415, 19.461], [3.881, 4.933, 23.33], [1.484, 3.184, 21.326], [1.444, 8.436, 23.285], [1.431, -0.138, 19.144], [9.166, 3.247, 14.196], [9.132, 8.435, 23.332], [6.879, 3.245, 19.16], [6.732, 3.189, 21.32], [4.641, 8.505, 17.947], [4.138, 1.343, 18.047], [1.575, 6.501, 19.118], [7.984, 3.187, 22.906], [3.887, 8.44, 23.329], [6.691, 8.438, 23.274], [5.323, 8.439, 21.799], [9.291, 1.708, 15.442], [10.575, 8.437, 21.81], [3.886, 1.437, 23.328], [10.998, 6.234, 17.501], [4.203, 3.187, 21.511], [8.046, 8.601, 19.096], [3.196, 4.873, 13.16], [0.77, 3.161, 14.574], [4.207, 6.687, 21.519], [2.738, 4.693, 18.886], [5.322, 1.439, 21.799], [7.986, -0.314, 22.906], [1.442, 1.438, 23.287], [10.574, 1.438, 21.811], [2.736, 3.185, 22.909], [7.014, -0.182, 19.278], [5.86, -0.352, 17.621], [9.456, 6.69, 21.514], [6.686, 4.938, 23.276], [2.736, 6.687, 22.91], [6.733, 6.685, 21.318], [1.485, 6.69, 21.325], [5.621, 5.062, 19.594], [4.206, -0.31, 21.512], [2.429, 2.334, 17.306], [3.198, 9.888, 18.134], [2.741, -0.314, 22.911], [2.798, 1.471, 19.566], [7.132, 6.729, 19.194], [9.509, 5.284, 14.768], [10.762, 1.448, 19.714], [5.518, 1.355, 19.699], [1.439, 4.941, 23.278], [10.663, 3.307, 17.51], [9.129, 4.94, 23.329], [5.32, 4.936, 21.801], [4.418, 5.109, 17.863], [6.69, 1.44, 23.273], [3.221, 7.031, 18.052], [10.81, 4.871, 19.689], [9.412, 4.857, 18.052], [2.035, 0.732, 14.975], [9.459, -0.313, 21.52], [1.485, -0.314, 21.33], [6.734, -0.314, 21.32], [0.712, 1.764, 16.211], [10.57, 4.94, 21.805], [1.797, 5.239, 15.422], [9.318, 2.183, 9.794], [7.236, 3.528, 14.543], [9.724, 8.393, 17.142], [7.26, 7.759, 12.522], [6.896, 5.938, 15.574], [1.89, 2.423, 12.721], [7.789, 3.798, 17.408], [5.093, 3.91, 13.803], [1.354, 0.206, 12.272], [5.76, 6.788, 17.598], [9.411, 6.836, 12.641], [1.6, 9.219, 13.855], [3.876, 9.777, 14.186], [7.021, 1.745, 16.24], [7.893, 1.466, 18.733]]}, "run_times": ["melt and quench of 2 cells with the learned potential PET-MAD, 64 runs (160 atoms): 1,929 to 5,325 s each on 4 vCPUs (AMD EPYC, Intel Xeon).", "r²SCAN relaxation, 127 runs (160 atoms): 106 to 887 s each on 16 vCPUs (AMD EPYC, Intel Xeon).", "HSE06 single point, 4 runs (160 atoms): 398 to 723 s each on 16 vCPUs (AMD EPYC, Intel Xeon)."]}